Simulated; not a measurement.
{"formula": "(NH4)2NbCl6", "space_group": "Fm-3m", "property": "orbital make-up of the electronic states", "method": {"name": "r²SCAN+rVV10, with Löwdin's projections of the states", "program": "our DFT code", "known_error": "In our tests on 61 crystals, our DFT code and VASP agreed within 0.05 eV on a centre and 1 point on a share nine times in ten, but another choice of orbitals often changes a share by 10 to 60% of itself, and typically moves a centre by 0.1 eV, or by 0.3 for an early metal's d and 0.7 for a metal's p."}, "notes": ["Our DFT code projects the states on free atoms' orbitals, made orthogonal by Löwdin's method, and our own script averages over energy, so counts and shares are approximate.", "A shell's centre is the mean energy of the middle 80% of its filled states, over all its element's atoms, and its marks are the means around their 10% and 90% points. Its count includes its share of the bonds, so a formally empty shell has one too.", "Energies are from the valence-band top, and states are counted down to −12 eV. A shell may have gaps between its marks, so its centre is a mean and needn't be a level. Weight in a distant band can pull a mark far out, and the centre too.", "The shares of the highest filled and the lowest empty state are means over any states that are degenerate with them. Those within 0.3 eV can differ, since a flatter band nearby can outweigh that state.", "The rest of the states lies in shells that aren't named, such as most elements' outer s, or in no orbital, as between the atoms. Most metals' empty p shells aren't projected on, so their neighbours' counts and shares take in part of that weight.", "The remaining notes are on the crystal's structure and ground state.", "Without a U, the gap in r²SCAN+rVV10 of a compound with moments on an open d shell can be several times too narrow.", "r²SCAN+rVV10 can choose the wrong magnetic order, or give one to a crystal that really has none."], "caution": "Some of these results are doubtful; see the notes after them.", "structure": {"cell": {"a": 9.859}, "sites": [["N", "8c", 0.25, 0.25, 0.25], ["H", "32f", 0.3101, 0.3101, 0.3101], ["Nb", "4a", 0, 0, 0], ["Cl", "24e", 0.2453, 0, 0]], "relaxed_in": "r²SCAN+rVV10", "starting_structure": "a calculated one, made by putting other elements into a structure from the Materials Project or the Crystallography Open Database and relaxing it with the learned potential PET-OMat"}, "values": {"filled_shells": {"N 2p": {"electrons_per_atom": 4.2, "centre_eV": -9.98, "lower_mark_eV": -10.0, "upper_mark_eV": -9.9}, "H 1s": {"electrons_per_atom": 0.4, "centre_eV": -9.98, "lower_mark_eV": -10.0, "upper_mark_eV": -9.3}, "Nb 4d": {"electrons_per_atom": 3.2, "centre_eV": -4.14, "lower_mark_eV": -5.5, "upper_mark_eV": -0.1}, "Cl 3p": {"electrons_per_atom": 5.5, "centre_eV": -3.89, "lower_mark_eV": -5.3, "upper_mark_eV": -2.8}}, "shares_within_0.3_eV_of_the_valence_band_top_percent": {"Nb 4d": 69, "Cl 3p": 26, "H 1s": 1, "the rest": 3}, "shares_within_0.3_eV_of_the_conduction_band_bottom_percent": {"Nb 4d": 72, "Cl 3p": 23, "H 1s": 1, "the rest": 4}, "shares_of_the_highest_filled_state_percent": {"Nb 4d": 68, "Cl 3p": 28, "H 1s": 1, "the rest": 3}, "shares_of_the_lowest_empty_state_percent": {"Nb 4d": 74, "Cl 3p": 20, "H 1s": 2, "N 2p": 1, "the rest": 4}, "other_spins_edge_below_the_valence_band_top_eV": 2.41, "other_spins_edge_above_the_conduction_band_bottom_eV": 0.47, "top_and_bottom_have_opposite_spins": false}, "ground_state": {"method": "r²SCAN+rVV10", "program": "our DFT code", "energy_above_hull_meV_per_atom": 0, "magnetic_order": "ferromagnetic"}, "notes_on_the_results": {"notes": ["What a shell has below the lowest energy that is counted, as in the 2s bands of N, O and F, is left out, so its count can be short. That limit may run through a band here, so the marks and centres of N 2p and H 1s may depend on it.", "The remaining notes are on the crystal's structure and ground state.", "A distortion to a lower symmetry strains the crystal by up to 1.1% and shifts atoms by up to 0.03 Å, which is averaged out in the structure that is given."]}, "run_times": {"this_property": ["Our DFT code, r²SCAN+rVV10 single point with density of states (17 atoms, 5×5×5 k-mesh, 10×10×10 k-mesh for the density of states, spin-polarised): 41 s on 16 vCPUs (Intel Xeon)."]}}